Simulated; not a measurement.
{"formula": "MgVBr4", "space_group": "P2/m", "property": "electric field gradients and quadrupole couplings", "method": {"name": "r²SCAN+U+rVV10 (U = 1 eV on V)", "program": "dft", "known_error": "In our tests on 74 crystals, none a known magnet or with a U, 83 quadrupole couplings lay typically 10% from the measured ones, but small ones can be far off, and in four salts with nearly degenerate d orbitals Fe's Mössbauer splittings were mostly 1.6 to 3 times too large."}, "notes": ["The gradients are for atoms at rest. Vzz is the tensor's principal value of largest size. A coupling is the size of eQVzz/h, for the isotope's tabulated quadrupole moment Q (Stone, IAEA, INDC(NDS)-0833, 2021). A site's number counts its element's sites in the structure's order.", "The gradients are those of the magnetic state, whose order, uneven filling of the orbitals or slight distortion can give a site a gradient or an asymmetry that the structure's symmetry forbids. Where it makes a site's atoms differ, the largest is given. An NQR line leaves out the hyperfine field of that order, which would split it.", "The remaining notes are on the crystal's structure and ground state.", "In our tests on five chlorides and bromides, the gap in r²SCAN with a U was up to 1.5 eV too narrow.", "r²SCAN+U+rVV10 can choose the wrong magnetic order, or give one to a crystal that really has none."], "caution": "Some of these results are doubtful; see the notes after them.", "structure": {"cell": {"a": 6.603, "b": 3.796, "c": 6.233, "beta": 89.84}, "sites": [["Mg", "1a", 0, 0, 0], ["V", "1e", 0.5, 0.5, 0], ["Br", "2m", 0.3347, 0, 0.76], ["Br", "2n", 0.1683, 0.5, 0.2406]], "relaxed_in": "r²SCAN+U+rVV10 (U = 1 eV on V)", "starting_structure": "a calculated one from the Alexandria database"}, "values": {"sites": {"Mg": {"Vzz_1e21_V_per_m2": 0.099, "asymmetry": 0.33, "isotope": "25Mg", "quadrupole_coupling_size_MHz": 0.477, "highest_NQR_line_MHz": 0.14}, "V": {"Vzz_1e21_V_per_m2": -0.119, "asymmetry": 0.84, "isotope": "51V", "quadrupole_coupling_size_MHz": 0.15, "highest_NQR_line_MHz": 0.03}, "Br1": {"Vzz_1e21_V_per_m2": -4.25, "asymmetry": 0.47, "Vzz_axis": "at 69° to its shortest bond (to V)", "isotope": "79Br", "quadrupole_coupling_size_MHz": 31.7, "highest_NQR_line_MHz": 16.4}, "Br2": {"Vzz_1e21_V_per_m2": 3.74, "asymmetry": 0.82, "Vzz_axis": "at 19° to its shortest bond (to V)", "isotope": "79Br", "quadrupole_coupling_size_MHz": 27.9, "highest_NQR_line_MHz": 15.4}}}, "ground_state": {"method": "r²SCAN+U+rVV10", "program": "dft", "energy_above_hull_meV_per_atom": 0, "magnetic_order": "antiferromagnetic"}, "notes_on_the_results": {"notes": ["By Löwdin's projections, Br1's p orbital along the axis of Vzz holds 1.89 electrons, and the two across it 1.83 each on average; Br2's p orbital along the axis of Vzz holds 1.83 electrons, and the two across it 1.89 each on average. These counts move charge from anions to cations, so they compare only between sites with like neighbours, and to about 0.03 electron. In our tests an imbalance of under 0.2 electron followed the gradient poorly.", "Where the asymmetry is near 1, Vzz's sign and axis say little."]}, "run_times": {"this_property": ["r²SCAN+U+rVV10 single point with electric field gradients (12 atoms, 120 k-points, spin-polarised): 17 s on 16 vCPUs (Intel Xeon).", "r²SCAN+U+rVV10 single point (12 atoms, 120 k-points, spin-polarised): 9 s on 16 vCPUs (AMD EPYC).", "Together these used 6.9 vCPU-minutes."]}}